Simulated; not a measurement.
{"formula": "RbTl2CrCl6", "space_group": "P2_1/c", "property": "electric field gradients and quadrupole couplings", "method": {"name": "r²SCAN+U+rVV10 (U = 1 eV on Cr)", "program": "dft", "known_error": "In our tests on 74 crystals, none a known magnet or with a U, 83 quadrupole couplings lay typically 10% from the measured ones, but small ones can be far off, and in four salts with nearly degenerate d orbitals Fe's Mössbauer splittings were mostly 1.6 to 3 times too large."}, "notes": ["The gradients are for atoms at rest. Vzz is the tensor's principal value of largest size. A coupling is the size of eQVzz/h, for the isotope's tabulated quadrupole moment Q (Stone, IAEA, INDC(NDS)-0833, 2021). A site's number counts its element's sites in the structure's order.", "Spin–orbit coupling is left out, which can move the gradients at and beside Tl. In our tests it moved some heavy elements' by next to nothing, and Bi's in Bi₂Se₃ by over half.", "We haven't compared a gradient at Tl with measurement, so the known error doesn't cover it.", "The gradients are those of the magnetic state, whose order, uneven filling of the orbitals or slight distortion can give a site a gradient or an asymmetry that the structure's symmetry forbids. Where it makes a site's atoms differ, the largest is given. An NQR line leaves out the hyperfine field of that order, which would split it.", "The remaining notes are on the crystal's structure and ground state.", "In our tests on five chlorides and bromides, the gap in r²SCAN with a U was up to 1.5 eV too narrow.", "r²SCAN+U+rVV10 can choose the wrong magnetic order, or give one to a crystal that really has none."], "caution": "The crystal's structure or ground state is in some doubt; see the notes after the results.", "structure": {"cell": {"a": 6.808, "b": 8.094, "c": 11.956, "beta": 120.47}, "sites": [["Rb", "2a", 0, 0, 0], ["Tl", "4e", 0.2042, 0.0745, 0.745], ["Cr", "2d", 0.5, 0, 0.5], ["Cl", "4e", 0.1771, 0.1466, 0.4713], ["Cl", "4e", 0.2862, 0.7479, 0.9274], ["Cl", "4e", 0.4026, 0.0644, 0.2854]], "relaxed_in": "r²SCAN+U+rVV10 (U = 1 eV on Cr)", "starting_structure": "a calculated one from the Alexandria database"}, "values": {"sites": {"Rb": {"Vzz_1e21_V_per_m2": 3.22, "asymmetry": 0.64, "isotope": "87Rb", "quadrupole_coupling_size_MHz": 10.4, "highest_NQR_line_MHz": 5.55}, "Tl": {"Vzz_1e21_V_per_m2": 3.01, "asymmetry": 0.29}, "Cr": {"Vzz_1e21_V_per_m2": 0.153, "asymmetry": 0.46, "isotope": "53Cr", "quadrupole_coupling_size_MHz": 0.554, "highest_NQR_line_MHz": 0.286}, "Cl1": {"Vzz_1e21_V_per_m2": 10.1, "asymmetry": 0.25, "Vzz_axis": "towards a neighbouring Cr", "isotope": "35Cl", "quadrupole_coupling_size_MHz": 20.0, "highest_NQR_line_MHz": 10.1}, "Cl2": {"Vzz_1e21_V_per_m2": 11.8, "asymmetry": 0.25, "Vzz_axis": "towards a neighbouring Cr", "isotope": "35Cl", "quadrupole_coupling_size_MHz": 23.3, "highest_NQR_line_MHz": 11.8}, "Cl3": {"Vzz_1e21_V_per_m2": 10.2, "asymmetry": 0.43, "Vzz_axis": "towards a neighbouring Cr", "isotope": "35Cl", "quadrupole_coupling_size_MHz": 20.1, "highest_NQR_line_MHz": 10.3}}}, "ground_state": {"method": "r²SCAN+U+rVV10", "program": "dft", "energy_above_hull_meV_per_atom": 37, "magnetic_order": "ferromagnetic", "kind_of_order_is_decided_in_this_method": false}, "notes_on_the_results": {"notes": ["By Löwdin's projections, Cl1's p orbital along the axis of Vzz holds 1.73 electrons, and the two across it 1.87 each on average; Cl2's p orbital along the axis of Vzz holds 1.71 electrons, and the two across it 1.90 each on average; Cl3's p orbital along the axis of Vzz holds 1.73 electrons, and the two across it 1.88 each on average. These counts move charge from anions to cations, so they compare only between sites with like neighbours, and to about 0.03 electron. In our tests an imbalance of under 0.2 electron followed the gradient poorly.", "The remaining notes are on the crystal's structure and ground state.", "The magnetic order is undecided, since the lowest states are too close to rank with confidence.", "The gap depends on the order: in r²SCAN+U+rVV10 and on the same k-points, another state, with opposed spins and no net moment, has a gap that is 0.11 eV wider."]}, "run_times": {"this_property": ["r²SCAN+U+rVV10 single point with electric field gradients (20 atoms, 72 k-points, spin-polarised): 31 s on 16 vCPUs (AMD EPYC).", "r²SCAN+U+rVV10 single point (20 atoms, 72 k-points, spin-polarised): 26 s on 16 vCPUs (AMD EPYC).", "Together these used 15 vCPU-minutes."]}}